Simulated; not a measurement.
{"material": "amorphous Al₇₅Hf₁₅Sr₁₀ oxide", "nominal_atomic_percent": {"Al": 29.7, "Hf": 5.94, "O": 60.4, "Sr": 3.96}, "how_its_cells_were_made": "The learned potential PET-MAD-S 1.6 cooled 6 melts of about 101 atoms (starting temperature 3100 to 3600 K) at 68 to 80 K/ps, with its pressure corrected to DFT's, to 45% of their starting temperature, and then to 300 K in a few ps. VASP, in r²SCAN+rVV10 without spin, then relaxed each glass's atoms and volume at 0 K. Springs kept the hot anions from pairing. So fast a quench leaves more disorder than a real glass has, and the composition may really crystallise or unmix.", "cells": 6, "density": {"method": "The volume that VASP's r²SCAN+rVV10 gave after the learned potential's quench.", "known_error": "It was 4% from the measured density (root mean square) in 45 oxide glasses and dense films.", "g_per_cm3": 4.39}, "thermal_conductivity": {"method": "Calculated by the harmonic theory of Allen and Feldman, in r²SCAN+rVV10 without spin, by our plane-wave PAW DFT code. That relaxed each cell's atoms again at its volume, to 0.003 eV/Å, and found its force constants by perturbation theory, at 500 eV and Γ. They were interpolated to 4×4×4 wavevectors, with the long-ranged forces of the Born charges. A mode's diffusivity sums its couplings to the others by the heat flux, and we gave that sum's delta function a Gaussian's standard deviation of 1.4 meV, which is four spacings of the lower half of the modes. The modes have Bose–Einstein statistics, and the structure is frozen at every temperature. Anharmonicity, the long free paths of sound waves, any electrons' heat and a film's interfaces are left out.", "known_error": "It usually reads low, and it failed its check on films. For about 55 bulk oxide glasses at room temperature, it gave a median 0.8 of the measured value, and 0.65 to 1.1 for eight in ten. About a quarter of those were measured as diffusivities, which we multiplied by our own heat capacities. For 19 oxide and nitride films the median was 0.8 too, but that range was 0.5 to 1.6, and it predicted the changes between one laboratory's films no better than assuming none. In–Zn and In–Ga–Zn oxides read 0.45 to 0.75, and no oxide of Hf or Zr could be checked. Other temperatures are nearly unchecked, and the cold values can be much lower still, as Si₃N₄'s was at 100 K.", "numerical_tests": "In tests on three to fourteen oxide cells each, other k-points, a higher cutoff or HSE06 moved the value at 300 K by under 2%. Twice the atoms moved Al₂O₃'s by 2%, and SiO₂'s by −1 ± 8%. VASP's force constants, with our own sum, agreed within 3% in two cells.", "at_300_k_w_per_m_k": 0.988, "its_standard_error_over_the_cells": 0.02, "by_cell_at_300_k_w_per_m_k": {"1": 1.02, "2": 0.984, "3": 0.971, "4": 1.03, "5": 1.03, "6": 0.89}, "thermal_diffusivity_at_300_k_mm2_per_s": 0.421, "by_temperature_w_per_m_k": {"100 K": 0.4, "150 K": 0.61, "200 K": 0.774, "250 K": 0.897, "300 K": 0.988, "400 K": 1.11, "500 K": 1.17, "600 K": 1.22}}, "minimum_thermal_conductivity": {"method": "Cahill and Pohl's formula, for comparison, with the speeds of sound from Voigt's averages of VASP's r²SCAN+rVV10 elastic constants. For those a learned potential proposed how the ions follow a strain.", "known_error": "For about 75 oxides and nitrides, the value at 300 K was a median 1.0 times the measured one, and 0.7 to 1.6 for eight in ten. Such cells' Young's moduli average about a fifth under the measured ones, so the speeds are probably a tenth low.", "longitudinal_and_transverse_speeds_km_per_s": [6.22, 3.4], "at_300_k_w_per_m_k": 1.2, "at_high_temperature_w_per_m_k": 1.4}, "thermodynamics": {"method": "Our harmonic sums over the same r²SCAN+rVV10 modes of our DFT code, at constant volume.", "known_error": "They weren't checked against measurements. They leave out anharmonicity, expansion, the glass transition and the configurational entropy.", "heat_capacity_j_per_g_k": {"100 K": 0.182, "150 K": 0.295, "200 K": 0.393, "250 K": 0.472, "300 K": 0.534, "400 K": 0.618, "500 K": 0.668, "600 K": 0.699}, "vibrational_entropy_at_300_k_j_per_k_and_mole_of_atoms": 15.7, "zero_point_energy_mev_per_atom": 83.4}, "vibrations": {"method": "Our sums over the same harmonic r²SCAN+rVV10 modes and Allen–Feldman diffusivities of our DFT code, with the cells pooled. A participation ratio is 1 where all atoms share a mode's energy equally.", "known_error": "They weren't checked against measurements. In four cells of various glasses, VASP's wavenumbers agreed within about 5 cm⁻¹ (root mean square). So small a cell describes the lowest band poorly, and overstates a localised mode's participation ratio.", "columns": ["per cent of the modes", "their mean diffusivity in mm²/s", "per cent of the conductivity at 300 K", "their mean participation ratio at Γ", "per cent of the infrared intensity at Γ, by the Born charges of every cell"], "by_wavenumber_per_cm": {"0 to 100": [5.5, 0.637, 12.2, 0.13, 0.7], "100 to 200": [13.3, 0.467, 20.7, 0.31, 3.2], "200 to 300": [14.3, 0.478, 21.2, 0.47, 6.2], "300 to 400": [14.0, 0.446, 17.4, 0.46, 10.1], "400 to 500": [12.2, 0.379, 11.2, 0.42, 13.8], "500 to 600": [11.4, 0.322, 7.4, 0.37, 17.1], "600 to 700": [10.3, 0.291, 5.0, 0.33, 18.8], "700 to 800": [8.6, 0.25, 2.8, 0.26, 16.3], "800 to 900": [7.0, 0.231, 1.7, 0.2, 9.0], "900 to 1000": [3.1, 0.18, 0.5, 0.09, 4.2], "1000 to 1100": [0.3, 0.068, 0.0, 0.03, 0.5]}}, "dielectric_response": {"method": "Perturbation theory in r²SCAN+rVV10 by our DFT code, on a shifted 2×2×2 mesh, with the ions' part from the harmonic modes at Γ. One soft mode can dominate that part in a cell, so these are medians over every cell.", "known_error": "These weren't themselves checked against measurements. In 356 oxide cells both constants were a median 2% above those of a method in VASP, whose static constant erred by about 25% against measured oxides. That one was 1.6 to 1.8 times too high for five of nine films with much La or Zr, and only 0.4 to 0.6 of the four highest measured constants, those of Nb₂O₅, SrTa₂O₆, LaLuO₃ and a bismuth borate.", "electronic_dielectric_constant": 3.03, "static_dielectric_constant": 10.2, "mean_born_charges_e": {"Al": 2.74, "Hf": 4.4, "O": -1.95, "Sr": 2.5}}, "run_times": ["r²SCAN+rVV10 relaxation, perturbation theory with a field and Allen–Feldman sums in our DFT code, 6 runs (101 atoms): 378 to 535 s each on 16 vCPUs (AMD EPYC)."]}